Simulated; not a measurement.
{"kind": "the pinning of a ferroelectric domain wall by a point defect", "material": "BaTiO₃", "phase": "the tetragonal perovskite (P4mm), whose non-polar parent is cubic", "condition": "a bulk crystal with a and b held at SrTiO₃'s measured lattice constant (doi:10.1007/s002690000103) and c relaxed, as in an epitaxial film", "wall": "180° wall on (100)", "defect": "Na in place of Ba, with a charge of −1", "site": "at (0, 0, 0) of the non-polar parent's cell", "method": "Plane-wave PAW DFT at 0 K, with no applied field and no zero-point energy, in our DFT code, whose builds are named with the runs below. The main method is r²SCAN+rVV10, on whose forces the structures were relaxed. The periodic cell has 180 sites and two walls, and is 35 Å long. Its vectors are held at the clean cell's, midway through a step. The defect repeats every 7.8 Å along the wall, one to 65 Å², and every energy is for that area. A uniform background balances its charge, with no correction. Its images make a charged sheet, whose field can attract a wall that is more polarisable than a domain. One wall was put at 4 places, 3.9 Å apart. At each, the defect began on its own site, wherever the switching had carried that, and its diffusion wasn't searched. Deep in a domain the defect lies 11.7 Å or more from either wall. Each time DFT relaxed it, the learned potential PET-MAD then relaxed 11 shaken copies, and DFT tried the lowest other forms that it found, and those from the wall's other places, if any. A wall's stated distance leaves out any slide or lean of under a fifth of a step. At its lowest place, the host's moves and any empty site count from a clean cell whose wall lies only about there, which can shift them by 0.1 Å or more. A climbing elastic band joins each place to the next. It began on the clean wall's path, and on another too where PET-MAD found a lower one from other orders of the moving rows. The wall was held flat, so that all the rows of atoms in one plane reverse together, and PET-MAD proposed the band's steps. A wall that moves row by row meets lower barriers. The values in r²SCAN, PBEsol, LDA and HSE06 are single points on the main method's structures, which tend to agree better than separate relaxations would. In one test such points' barriers in the LDA and HSE06 changed by 15 mJ/m² with the cell's length, or about a fifth of a typical 180° wall's. Our DFT code's energies are on a shifted 3×3×1 k-mesh, where the relaxations and the images of the bands had 2×2×1, at a cutoff of 540 eV (510 in HSE06). Its search for lower electronic states was on for each of those points, which were closed shells, without spin.", "numerical_checks": "For 55 cases in AlN, GaN and ZnO, a cell of 1.5 or 2 times the area, with longer columns, changed 54 bindings by 0.012 eV on average (7% of their mean size, and 0.15 eV at most, though some under 0.04 eV rose by half or more), and one by 0.22 eV, or 46% (GaN's N vacancy with a charge of +3, which took another form in the wider cell). But the barrier through the defect, less the clean wall's, fell in 46 of the 47 that have one, on average by about 100% of its mean size, and in nine enough to change its sign. For three defects in PbTiO₃, at 2.25 times the area, those two changes were 27% and 87%. For six at HfO₂'s Pbca wall, at twice the area, they were 7% and 104%, and for a charged vacancy the second changed sign. At another of HfO₂'s (010) walls three bindings fell by 8 to 38%, most for a charged vacancy that had held the wall partway through a step. So barriers, and such bindings, hold only for the cell that is named. Other walls of fluorites, and the niobates, hadn't been compared so. In 16 cases VASP's bindings on the same structures differed by 4% on average. Three times as many shaken copies changed none of 15 defects in AlN, HfO₂ and PbTiO₃ by over 1 meV, but shakes can miss a lower form altogether. Only fluorites can have had such starts, and the method says if they did. ", "series": ["The 180° wall on (100), in BaTiO₃, a bulk crystal with a and b held at SrTiO₃'s measured lattice constant (doi:10.1007/s002690000103) and c relaxed, as in an epitaxial film, with a defect at (0, 0, 0) of the non-polar parent's cell, in a supercell of 180 sites, changing the defect"], "lab_check": "No measured barrier or binding energy was found, nor any directly measured wall energy, so those are unchecked. The check on walls' widths was missed. In the main method PbTiO₃'s 90° wall has a width 2ξ of 3.5 Å, against 10 to 15 Å imaged at room temperature (65 to 77% less), and its energy of 70 mJ/m² is 40% above an estimate from those images (both as quoted in arXiv:cond-mat/0109257). Its 180° wall on SrTiO₃'s lattice goes from −90% to +90% in 1.4 cells, against 2 to 3 (arXiv:2209.01912). BaTiO₃'s 90° wall couldn't be compared, since its unstrained tetragonal phase is unstable at 0 K. PbTiO₃'s c/a is 1.086 in the main method and 1.167 in plain r²SCAN, against 1.064 at room temperature (2 and 10% more; doi:10.1107/S2052520616005114). Fe paired with an oxygen vacancy pins walls more than Nb does, as the hardening of PZT suggests (PMC5458888).", "frame": "The wall lies in the xy plane, with the domain A above it and B below, and a step moves it upwards, so that B grows. From the non-polar parent, A's cations are shifted against its anions towards +x, and B's towards −x, and at a 90° wall both towards +z as well. A row is a line of atoms along x.", "meanings": "The binding energy is how far the lowest of the wall's places lies below the defect deep in the domain that it prefers. It's about zero or negative for a defect that repels the wall. The highest climb is the largest rise from any place to a later one as the wall passes, where steps beyond those calculated are taken to have the clean barrier.", "binding_energy_eV": {"r²SCAN+rVV10": 0.0, "r²SCAN": 0.0, "PBEsol": 0.0, "LDA": 0.001, "HSE06": 0.0}, "energy_deep_in_B_less_that_deep_in_A_eV": {"r²SCAN+rVV10": 0.0, "r²SCAN": 0.0, "PBEsol": 0.0, "LDA": 0.0, "HSE06": 0.0}, "clean_wall's_barrier_eV": {"r²SCAN+rVV10": 0.321, "r²SCAN": 0.337, "PBEsol": 0.335, "LDA": 0.378, "HSE06": 0.435}, "barrier_of_the_step_through_the_defect_upwards_and_downwards_eV": {"r²SCAN+rVV10": [0.348, 0.397], "r²SCAN": [0.364, 0.413], "PBEsol": [0.362, 0.403], "LDA": [0.401, 0.457], "HSE06": [0.465, 0.516]}, "highest_climb_to_pass_the_defect_upwards_and_downwards_eV": {"r²SCAN+rVV10": [0.398, 0.398], "r²SCAN": [0.415, 0.415], "PBEsol": [0.404, 0.405], "LDA": [0.458, 0.459], "HSE06": [0.518, 0.518]}, "agreement": "Every method puts the defect's binding energy to the wall within 0.02 of zero. The methods agree on the sign of the barrier of the step through the defect, as the mean of its two directions, less the clean wall's, and span 16% of the largest value. The methods agree on the sign of the highest climb to pass the defect, in the harder direction, less the clean wall's barrier, and span 16% of the largest value.", "as_the_wall_passes": {"states": ["defect deep in A", "wall 3.9 Å below the defect", "top of band 1", "wall 0.0 Å above the defect", "top of band 2", "wall 3.9 Å above the defect", "top of band 3", "wall 7.8 Å above the defect", "defect deep in B"], "energies_eV": {"r²SCAN+rVV10": [0.0, 0.002, 0.398, 0.05, 0.398, 0.002, 0.314, 0.0, 0.0], "r²SCAN": [0.0, 0.002, 0.414, 0.051, 0.415, 0.002, 0.329, 0.0, 0.0], "PBEsol": [0.0, 0.001, 0.404, 0.042, 0.404, 0.001, 0.328, -0.001, 0.0], "LDA": [0.0, 0.001, 0.457, 0.057, 0.458, 0.001, 0.37, -0.001, 0.0], "HSE06": [0.0, 0.001, 0.516, 0.053, 0.518, 0.002, 0.425, 0.0, 0.0]}}, "in_r²SCAN+rVV10": {"clean_wall_energy_mJ_per_m2": 18, "single_domain": {"lattice_Å": {"a": 3.905, "c": 4.159}, "tensile_stress_GPa": {"a": -4.9, "c": 0.0}, "change_of_polarisation_as_the_wall_passes_by_Berry_phases_µC_per_cm2": 86.8}, "deep_in_A": {"Na in place of Ba": {"distances_to_the_nearest_counter_ions_Å": [2.56, 2.57, 2.58, 2.59, 2.75, 2.75], "Bader_charge": 0.9}, "furthest_move_of_a_host_atom": "Ti, by 0.08 Å"}, "deep_in_B": {"Na in place of Ba": {"distances_to_the_nearest_counter_ions_Å": [2.57, 2.57, 2.59, 2.59, 2.75, 2.75], "Bader_charge": 0.9}, "furthest_move_of_a_host_atom": "Ti, by 0.08 Å"}, "at_the_lowest_of_the_wall's_places": {"Na in place of Ba": {"distances_to_the_nearest_counter_ions_Å": [2.57, 2.57, 2.58, 2.58, 2.75, 2.75], "Bader_charge": 0.9}, "furthest_move_of_a_host_atom": "Ti, by 0.08 Å"}}, "from_the_last_filled_level_to_the_first_empty_one_on_the_k-mesh_deep_in_A_deep_in_B_and_at_the_lowest_place_eV": {"r²SCAN+rVV10": [2.5, 2.5, 2.5], "HSE06": [3.59, 3.59, 3.59], "with_the_walls_and_no_defect": {"r²SCAN+rVV10": 2.52, "HSE06": 3.63}}, "structure_in_r²SCAN+rVV10": {"about": "The atoms within 3.9 Å of the defect at the lowest of the wall's places, in Å from it.", "atoms": ["Na 0.000 0.000 0.000", "O -1.680 1.943 0.001", "O -1.680 -1.943 0.001", "O -1.693 0.000 -1.952", "O -1.691 0.000 1.955", "O 0.442 -1.920 -1.919", "O 0.442 1.922 -1.920", "O 0.443 -1.921 1.922", "O 0.444 1.922 1.922", "O 2.497 0.001 -1.966", "O 2.500 0.002 1.969", "O 2.506 -1.964 0.001", "O 2.506 1.968 0.002", "Ti -1.838 -1.934 1.918", "Ti -1.840 -1.936 -1.917", "Ti -1.840 1.936 -1.917", "Ti -1.838 1.938 1.918", "Ti 2.244 -1.923 -1.900", "Ti 2.244 1.923 -1.901", "Ti 2.246 1.921 1.903", "Ti 2.245 -1.925 1.903", "Ba -3.872 0.001 0.001", "Ba 0.287 0.000 -3.867", "Ba 0.292 0.000 3.871"]}, "notes_on_the_results": {"doubts": ["Deep in A the defect shifted 1 of the rows beside it by over a third of a reversal.", "Deep in B the defect shifted 1 of the rows beside it by over a third of a reversal."]}, "run_times": ["r²SCAN+rVV10 relaxation of the unit cell in our DFT code, with starts or steps proposed by the learned potential PET-MAD, and its Berry phases, 2 runs (5 atoms): 30 to 33 s each on 8 vCPUs (AMD EPYC).", "r²SCAN+rVV10 relaxations and elastic bands of a clean wall in our DFT code, with starts or steps proposed by the learned potential PET-MAD (45 atoms): 736 s on 8 vCPUs (AMD EPYC).", "r²SCAN+rVV10 single points in our DFT code, with a search for lower electronic states (45 atoms): 212 s on 8 vCPUs (AMD EPYC).", "r²SCAN+rVV10 relaxations and elastic bands of the clean wall in the defect's cell, in our DFT code, with starts or steps proposed by the learned potential PET-MAD (180 atoms): 3,442 s on 16 vCPUs (AMD EPYC).", "r²SCAN+rVV10 relaxations of the defect with the wall at one place, in our DFT code, with starts or steps proposed by the learned potential PET-MAD, 6 runs (180 atoms): 320 to 1,170 s each on 16 vCPUs (AMD EPYC, Intel Xeon).", "r²SCAN+rVV10 relaxations in our DFT code, where the defect's forms at the wall's places differed, from each other's (180 atoms): 764 s on 16 vCPUs (Intel Xeon).", "r²SCAN+rVV10 elastic bands of one step of the wall, in our DFT code, with starts or steps proposed by the learned potential PET-MAD, 3 runs (180 atoms): 687 to 1,798 s each on 16 vCPUs (AMD EPYC, Intel Xeon).", "r²SCAN+rVV10 single points in our DFT code, with a search for lower electronic states, 2 runs (180 atoms): 2,652 to 3,701 s each on 16 vCPUs (Intel Xeon, Intel Xeon 6975P-C).", "r²SCAN single points in our DFT code, with a search for lower electronic states, 2 runs (180 atoms): 2,576 to 3,593 s each on 16 vCPUs (AMD EPYC 9755, Intel Xeon).", "PBEsol single points in our DFT code, with a search for lower electronic states, 2 runs (180 atoms): 997 to 1,127 s each on 16 vCPUs (AMD EPYC 9755, Intel Xeon).", "LDA single points in our DFT code, with a search for lower electronic states, 2 runs (180 atoms): 327 to 976 s each on 16 vCPUs (AMD EPYC, AMD EPYC 9755).", "HSE06 single points in our DFT code, with a search for lower electronic states, 2 runs (180 atoms): 205 to 355 s each on one H100."]}